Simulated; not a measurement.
{"formula": "AlP", "space_group": "F-43m", "property": "a dopant's or impurity's charge states, levels and formation energy", "of": {"defect": "Be on Al's site"}, "series": ["Guests on Al's site in AlP (F-43m)", "Be on Al's site in different crystals"], "results": {"r²SCAN": {"method": {"name": "r²SCAN supercell at one k-point, searched from several starting structures in PBEsol, corrected for its size, and set against HSE06's band edges, with the energies of the states that are stable or nearly so from a larger supercell of 128 atoms", "program": "VASP 6.6.1 for the supercells and the alignment of the band edges, and our DFT code for the host's permittivities, gap in HSE06 and competing phases, with our own scripts for the search, the relaxations and the size correction", "known_error": "As it's run here, 23 levels of single acceptors were 0.20 eV from measured ones on average, or 48% of their mean depth, and mostly too deep. It gave no value for 1 more, which may be the harder ones. The tests of the method as it's run here weren't blind: the calculation, and our rules for which values count, were refined after results on those cases had been seen, though nothing was fitted to them. With earlier builds and no larger supercell, a blind test missed our pass mark on 15 acceptors, whose depths were 0.20 eV from measured ones on average (75% of the mean depth), and mostly too large. Formation energies were checked only for 8 interstitial 3d metals in Si, and were 0.43 eV (16%) from measured ones on average, and mostly too low.", "formation_energies": "They are VASP's, all lowered by 0.01 eV, which is our DFT code's difference from it on single points at a charge of −1, each with its own elements. That is because VASP's PAW files here are lighter."}, "values": {"host_band_gap_in_HSE06_eV": 2.28, "stable_charges": [0, -1], "transition_levels": [{"charges": "0/-1", "rests_on": "a hydrogen-like model with r²SCAN's band mass", "above_valence_band_eV": 0.14, "below_conduction_band_eV": 2.14, "kind": "shallow acceptor"}], "formation_energy_with_fermi_level_at_valence_band_top_eV": {"+1": 1.76, "0": 1.5, "-1": 1.64}, "formation_energy_with_fermi_level_in_mid_gap_eV": 0.5, "growth_for_these_energies": {"favours_the_defect": "most", "chemical_potentials_from_elements_at_0_K_eV": {"Be": -0.23, "Al": -1.01}, "in_equilibrium_with": ["solid Be₃P₂ (structure by analogy)", "solid BeP₂ from the Materials Project"]}}, "bader_charges": {"method": "Bader's partition of r²SCAN's density in our DFT code, on VASP's structures and spins, in units of e. They are usually much smaller than formal charges.", "by_the_cell's_charge": {"−1": {"guest": 1.61, "atom_that_it_replaces": 2.21, "nearest_neighbours": [{"element": "P", "count": 4, "mean_charge": -2.2, "in_the_perfect_crystal": -2.21}]}}}, "second_code": {"method": "Our DFT code repeated the stable states in r²SCAN as single points on VASP's structures and spins, with its own PAW files and its own energies of the elements. It then searched each for a lower electronic state, with the spin free and the atoms held. The structures, the band edges, any change in a larger supercell and any hydrogen-like estimate are taken from the first calculation, so those aren't checked.", "formation_energy_from_the_elements_in_mid_gap": {"VASP_eV": 1.29, "dft_eV": 1.28, "difference_as_percent": -1.2}, "search_by_charge": {"−1": "It found no state more than 0.05 eV lower."}}}, "HSE06": {"method": {"name": "HSE06 supercell at one k-point, with the atoms relaxed from where r²SCAN left them after a search in PBEsol, and corrected for its size, with r²SCAN's changes of energy in a larger supercell of 128 atoms", "program": "Our DFT code, after the semilocal runs in VASP 6.6.1, with our own scripts for the search, the relaxations and the size correction", "known_error": "As it's run here, 22 levels of single acceptors were 0.12 eV from measured ones on average, or 29% of their mean depth. It gave no value for 2 more, which may be the harder ones. The tests of the method as it's run here weren't blind: the calculation, and our rules for which values count, were refined after results on those cases had been seen, though nothing was fitted to them."}, "values": {"host_band_gap_eV": 2.28, "stable_charges": [0, -1], "transition_levels": [{"charges": "0/-1", "above_valence_band_eV": 0.2, "below_conduction_band_eV": 2.08, "doubt": "Its hole may be widely spread, which in so small a cell makes it too deep"}]}}, "DD-RSH-CAM": {"method": {"name": "DD-RSH-CAM supercell at one k-point, with the atoms relaxed from where r²SCAN left them after a search in PBEsol, and corrected for its size, with r²SCAN's changes of energy in a larger supercell of 128 atoms", "program": "Our DFT code, after the semilocal runs in VASP 6.6.1, with our own scripts for the search, the relaxations and the size correction", "known_error": "As it's run here, 20 levels of single acceptors were 0.53 eV from measured ones on average, or 122% of their mean depth, and mostly too deep. We count that as a miss. It gave no value for 4 more, which may be the harder ones. The tests of the method as it's run here weren't blind: the calculation, and our rules for which values count, were refined after results on those cases had been seen, though nothing was fitted to them."}, "values": {"stable_charges": null, "transition_levels": null}}}, "agreement": "The functionals r²SCAN and HSE06 agree that this defect can turn negative (an acceptor level), and that it is stable at a charge of 0 and −1. A level counts here however deep it is, and needn't dope the crystal. The defect has no settled list of charges in DD-RSH-CAM. The one level that can be compared is (0/−1): r²SCAN and HSE06 put it 6% and 9% of the way up their gaps, and differ by 3% of the gap. In r²SCAN it is taken as shallow, with a hydrogen-like model's depth. Levels that aren't settled in DD-RSH-CAM are left out of this comparison, and may differ more. These results aren't independent: the hybrids start from r²SCAN's structures and spins, or from each other's, and try no other charge, and r²SCAN takes HSE06's band edges.", "formation_energy_from_the_elements_in_mid_gap": {"about": "The guest comes from its element at 0 K, and any atom that it replaces returns to its own, so no compound limits their chemical potentials. The Fermi level is in the middle of HSE06's gap, and each method has its own lowest charge there. The elements have r²SCAN's structures and magnetic orders in each method, but for weak moments and moves worth under 0.05 eV, and any change that r²SCAN found in a larger supercell is added in each. Unless it's noted otherwise, the r²SCAN and rev-vdW-DF2 values are VASP's, shifted by our DFT code's difference from it on single points in r²SCAN. The HSE06 value comes from the same code and supercells as its levels, with no dispersion forces. The rev-vdW-DF2 value comes from single points in VASP on r²SCAN's structures and spins, at each charge within 0.5 eV of the lowest in r²SCAN. HSE06's and rev-vdW-DF2's formation energies haven't been checked against measurements.", "r²SCAN": {"program": "VASP, shifted towards our DFT code", "charge": -1, "energy_eV": 1.28}, "HSE06": {"program": "our DFT code", "charge": -1, "energy_eV": 1.25, "by_charge_with_fermi_level_at_valence_band_top_eV": {"0": 2.19, "−1": 2.39}}, "rev-vdW-DF2": {"program": "VASP, shifted towards our DFT code", "charge": -1, "energy_eV": 1.05}, "agreement": {"on_the_sign": "they agree", "spread_eV": 0.23, "spread_as_percent_of_the_mean_size": 19}}, "explaining_quantities": {"about": "These are for the first supercell, and the charges that came out stable, except those whose energy is only an estimate. Each functional relaxes from the last one's structure, and stops once it's predicted to gain under 8 meV more (16 in r²SCAN, after its first step), so distances may be a few hundredths of an Å off its own minimum, or still the last one's. One k-point can split bonds that should be equal, by as much as 6% for a soft centre in a narrow gap, and so a splitting of that size doesn't show a real distortion. A guest's move off its site may be false too. Orbitals are Kohn–Sham ones at the supercell's one k-point, which misses the band edges, and count from that functional's own valence-band top with no correction for the cell's charge, so they aren't transition levels. The nearest atoms needn't all be bonded.", "host_band_edges_on_r²SCAN's_structure_with_the_mean_potentials_aligned": {"r²SCAN": {"valence_band_top_eV": 0.0, "conduction_band_bottom_eV": 1.93}, "HSE06": {"valence_band_top_eV": -0.3, "conduction_band_bottom_eV": 1.98}}, "host_static_permittivity_in_r²SCAN_principal_values": [9.5, 9.5, 9.5], "r²SCAN": {"moments_and_shares": "within VASP's atomic spheres", "nearest_atoms_of_the_replaced_atom_Å": {"P": [2.37, 2.37, 2.37, 2.37]}, "by_charge": {"-1": {"nearest_atoms_Å": {"P": [2.24, 2.24, 2.24, 2.25]}, "guest_off_its_site_Å": 0.02, "largest_move_of_a_host_atom_Å": 0.14, "the_cell's_moment_μB": 0, "highest_filled_orbital": {"eV": 0.06, "percent_on_the_guest": 2}, "lowest_empty_orbital": {"eV": 2.58, "percent_on_the_guest": 1}}}}, "HSE06": {"moments_and_shares": "Hirshfeld's and Voronoi's, in our DFT code", "nearest_atoms_of_the_replaced_atom_Å": {"P": [2.37, 2.37, 2.37, 2.37]}, "by_charge": {"0": {"nearest_atoms_Å": {"P": [2.21, 2.22, 2.25, 2.25]}, "guest_off_its_site_Å": 0.01, "largest_move_of_a_host_atom_Å": 0.16, "the_cell's_moment_μB": 1, "moment_on_the_guest_μB": 0.02, "highest_filled_orbital": {"eV": -0.02, "percent_on_the_guest": 2}, "lowest_empty_orbital": {"eV": 0.31, "percent_on_the_guest": 2}}, "-1": {"no_atom_moved_in_this_functional": true, "nearest_atoms_Å": {"P": [2.24, 2.24, 2.24, 2.25]}, "guest_off_its_site_Å": 0.02, "largest_move_of_a_host_atom_Å": 0.14, "the_cell's_moment_μB": 0, "highest_filled_orbital": {"eV": 0.01, "percent_on_the_guest": 2}, "lowest_empty_orbital": {"eV": 2.96, "percent_on_the_guest": 1}}}}, "DD-RSH-CAM": {"moments_and_shares": "Hirshfeld's and Voronoi's, in our DFT code", "nearest_atoms_of_the_replaced_atom_Å": {"P": [2.37, 2.37, 2.37, 2.37]}, "by_charge": {"0": {"is_settled": false, "nearest_atoms_Å": {"P": [2.21, 2.22, 2.25, 2.25]}, "guest_off_its_site_Å": 0.01, "largest_move_of_a_host_atom_Å": 0.16, "the_cell's_moment_μB": 1, "moment_on_the_guest_μB": 0.02, "highest_filled_orbital": {"eV": -0.03, "percent_on_the_guest": 2}, "lowest_empty_orbital": {"eV": 0.57, "percent_on_the_guest": 2}}, "-1": {"is_settled": false, "no_atom_moved_in_this_functional": true, "nearest_atoms_Å": {"P": [2.24, 2.24, 2.24, 2.25]}, "guest_off_its_site_Å": 0.02, "largest_move_of_a_host_atom_Å": 0.14, "the_cell's_moment_μB": 0, "highest_filled_orbital": {"eV": 0.01, "percent_on_the_guest": 2}, "lowest_empty_orbital": {"eV": 3.16, "percent_on_the_guest": 1}}}}}, "structure": {"host": {"relaxed_in": "r²SCAN", "relaxed_by": "our DFT code", "cell": {"a": 5.478}, "sites": [["Al", "4a", 0, 0, 0], ["P", "4c", 0.25, 0.25, 0.25]], "starting_structure": "a measured one from the Crystallography Open Database"}, "defect_in_r²SCAN": {"supercell_vectors_Å": [[-8.218, 0.0, 8.218], [0.0, 8.218, 8.218], [-8.218, 8.218, 0.0]], "the_16_nearest_atoms_from_the_guest_by_charge_Å": {"-1": [["P", 1.3, -1.27, -1.31], ["P", -1.31, -1.27, 1.3], ["P", 1.28, 1.32, 1.28], ["P", -1.29, 1.31, -1.29], ["Al", -0.03, -2.69, 2.71], ["Al", 2.71, -2.69, -0.03], ["Al", 2.7, 0.04, 2.7], ["Al", 0.02, -2.69, -2.71], ["Al", -2.71, -2.69, 0.02], ["Al", -2.71, 0.04, -2.7], ["Al", 2.71, 0.0, -2.71], ["Al", -2.71, 0.0, 2.71], ["Al", 2.7, 2.72, 0.02], ["Al", 0.02, 2.72, 2.7], ["Al", -0.02, 2.72, -2.71], ["Al", -2.71, 2.72, -0.02]]}}}, "notes": {"on all the methods": ["Charges from +1 to −1 were calculated, in a supercell of 54 atoms whose images lie 11.6 Å apart. There, at one mean-value k-point, away from Γ, VASP relaxed 27 defect structures with PBEsol, and then, with r²SCAN, the best at each charge that the defect held. A relaxation stops, often at its first step in the second functional, once it is predicted to gain under 4 meV more in the first or 8 meV in the second (16 after its first step), and that gain is counted. One that runs out of steps may have up to 50 meV left. The size correction (after Kumagai and Oba) uses a static permittivity of 9.5. Of the structures in PBEsol, 16 began from random distortions, at charges of +1 and −1, and twelve of these came to no usable end. Where PBEsol left other forms near the best there, the lowest few were relaxed in r²SCAN too. Last, one in PBEsol began from the best structure of a nearby charge. That stage found no clearly lower state that is counted.", "Every value leaves out spin–orbit coupling, which in r²SCAN narrows the host's gap by 0.02 eV (1%).", "The host was relaxed with its symmetry kept. On a coarser k-mesh that both codes took, VASP's gap with the supercell's PAW files differs from our DFT code's in HSE06 by +0.004 eV (+0.2%), and in DD-RSH-CAM by +0.014 eV (+0.6%).", "DD-RSH-CAM's share of exact exchange comes from the electronic permittivity in r²SCAN, and wasn't made self-consistent. Fitted to the screening in the random-phase approximation on r²SCAN's bands, its inverse range is 1.23 Å⁻¹.", "The search can still miss a lower structure. In 91 settled defects of a random sample, twelve further random starting structures at each charge that they held lowered the least energy at some Fermi level by over 0.1 eV in 11, in r²SCAN's first supercell. The median of those falls was 0.4 eV (17% of the gap), and the largest 1.9 eV. Counting unstable charges too, 27 of 424 states fell by over 0.1 eV. This record's values include no such further random structures.", "To scale any error here, 0.1 eV is 4.4% of this crystal's gap in HSE06. The tests and other runs of ours that the methods' notes cite mostly used earlier builds of the programs."], "on r²SCAN": ["Aligned by the mean electrostatic potential, HSE06's valence-band top lies 0.30 eV below r²SCAN's, and its conduction-band bottom 0.05 eV above r²SCAN's, whose gap is 1.93 eV with the supercell's settings. Unless it is said below, a deep level stays put while those edges move, so its depth changes by that edge's shift.", "With r²SCAN, VASP also relaxed the states that are stable or nearly so in a larger supercell, of 128 atoms whose images lie 15.5 Å apart, and corrected them likewise. That changed their energies by +0.16 eV at +1 and −0.02 eV at −1. The results include those changes, while the structures are the first cell's. Any other charge takes the change of the nearest one that was repeated. Counting from the valence-band top, the first cell alone gave (0/−1) shallow, about 0.14 eV from the valence-band top by a hydrogen-like model.", "The level (0/−1) is shallow: no deeper state of its hole was found by a search that began in PBEsol, and a hydrogen-like model with a calculated band mass of 0.95 free-electron masses binds it by roughly 0.14 eV. No positive state was found to be stable in the gap (though the crossing (+1/−1) lies only 0.06 eV inside the valence band).", "At a charge of −1, it has 4 P at 2.24 Å, where Al had 4 P at 2.37 Å.", "At a charge of +1 it or the atoms near it can rearrange, but the best such structure that was found misses being stable by 0.26 eV where it comes nearest: it has 3 P at 2.10 to 2.14 Å, where Al had 4 P at 2.37 Å (of which 1 P is now 2.57 Å away), and lies 0.5 Å off the site, and one P atom has moved 1.1 Å towards the defect's site, and two P have formed a bond of 2.36 Å.", "With the Fermi level less than 0.64 eV below the conduction-band bottom its energy is below zero, so it would form until it had pushed the Fermi level back.", "The chemical potentials rest on energies at 0 K in r²SCAN, by our DFT code, of the elements, the host and any competing phases, each relaxed within its symmetry and searched for lower magnetic states in small cells. Those phases were picked from lists of known and predicted crystals by earlier calculations and learned potentials' estimates, so one may have been missed. Unmeasured cells that seem to be only the host with a little of the guest weren't counted.", "Only the nearest neighbours are listed, so longer bonds may be left out."], "on HSE06": ["Our DFT code then relaxed the perfect cell and three of the defect's structures in HSE06, on the same lattice. The perfect cell's atoms hardly moved. The valence-band top is the perfect cell's highest level, moved by HSE06's step from its k-point to the true top, and the gap of 2.3 eV is HSE06's by our DFT code.", "A carrier is widely spread in the hybrid. In so small a cell such a hole's exchange with itself and the size correction tend to make its level too deep, and it may really be shallow.", "At each structure's end our DFT code searched for a lower electronic state, with the net spin free. The atoms were held in that search, so it can miss a state that is lower only once they have moved. For the states that count it found none more than 0.03 eV lower.", "With r²SCAN, VASP also relaxed the states that are stable or nearly so in a larger supercell, of 128 atoms whose images lie 15.5 Å apart, and corrected them likewise. That changed their energies by +0.16 eV at +1 and −0.02 eV at −1. HSE06 wasn't run in that cell, and its energies at those charges are given the same changes. Any other charge takes the change of the nearest one that was repeated.", "As the Fermi level rises through the gap, the defect's charge goes from 0 to −1. (0/−1) lies 0.20 eV above the valence-band top and 2.08 eV below the conduction-band bottom. No positive state was found to be stable in the gap (though the crossing (+1/0) lies only 0.34 eV inside the valence band).", "Counting from the valence-band top, the study from r²SCAN's energies, in the same gap, has (0/−1) shallow, about 0.14 eV from the valence-band top by a hydrogen-like model.", "At a charge of −1, it has 4 P at 2.24 Å, where Al had 4 P at 2.37 Å. At a charge of 0, with one unpaired electron and 35% of the atoms' spin on seven P, it has 4 P at 2.21 to 2.25 Å, where Al had 4 P at 2.37 Å.", "At a charge of +1 it can rearrange, but the best such structure that was found misses being stable by 0.34 eV where it comes nearest: it has 3 P at 2.10 to 2.13 Å, where Al had 4 P at 2.37 Å (of which 1 P is now 2.59 Å away), and lies 0.5 Å off the site, and one P atom has moved 1.1 Å towards the defect's site, and two P have formed a bond of 2.35 Å.", "The defect's own relaxation in HSE06 gained 0.01 eV at +1, 0.01 eV at 0 and 0.00 eV at −1. At a charge of 0 a carrier has a wide orbital, which in so small a cell gains up to 0.12 eV too much by exchange with itself, so it may be bound that much less.", "The following capture's numbers are only for information, and aren't settled, since a carrier has a wide orbital, which so small a cell confines. At a charge of 0 the defect can capture an electron from the conduction-band bottom, which frees 2.08 eV. The atoms then move, by 0.4 amu^½ Å in mass-weighted distance, and give 0.08 eV to phonons, so the emission peaks at 2.00 eV. Of that relaxation, 0.05 eV is the correction for the cell's size, mostly for the ions' polarisation beyond it. The motion and its forces are only those within the cell. They relax too little within the cell for the phonons' energy to be told from noise, but by a classical estimate the band is 0.15 eV wide at half its height at 300 K. As it came, that energy is 52 meV, for a Huang–Rhys factor of 1.5, which is only for information. The two states' parabolas cross 12.5 eV up, which is the classical barrier to capture without light. Any error in HSE06's gap passes into these energies.", "Only the nearest neighbours are listed, so longer bonds may be left out."], "on DD-RSH-CAM": ["Our DFT code then relaxed the perfect cell and three of the defect's structures in DD-RSH-CAM, on the same lattice. The perfect cell's atoms hardly moved. The valence-band top is the perfect cell's highest level, moved by DD-RSH-CAM's step from its k-point to the true top, and the gap of 2.5 eV is DD-RSH-CAM's by our DFT code. DD-RSH-CAM's share of exact exchange falls from 100% at short range to 14% at long range, which is the inverse of the crystal's electronic permittivity, and is half way between at 0.4 Å.", "At each structure's end our DFT code searched for a lower electronic state, with the net spin free. The atoms were held in that search, so it can miss a state that is lower only once they have moved. For the states that count it found none more than 0.03 eV lower.", "With r²SCAN, VASP also relaxed the states that are stable or nearly so in a larger supercell, of 128 atoms whose images lie 15.5 Å apart, and corrected them likewise. That changed their energies by +0.16 eV at +1 and −0.02 eV at −1. DD-RSH-CAM wasn't run in that cell, and its energies at those charges are given the same changes. Any other charge takes the change of the nearest one that was repeated.", "Its levels in DD-RSH-CAM aren't settled, since at a charge of 0 a carrier has a wide orbital, which in so small a cell gains up to 0.2 eV too much by exchange with itself.", "Counting from the valence-band top, the study from r²SCAN's energies, in HSE06's gap of 2.3 eV, has (0/−1) shallow, about 0.14 eV from the valence-band top by a hydrogen-like model.", "These further numbers aren't settled. By DD-RSH-CAM's own states, at +1, 0 and −1, (0/−1) lies 0.33 eV above the valence-band top. The energy of so spread a hole depends on the cell. At its one k-point, the perfect crystal's highest filled level lies 0.12 eV below the valence-band top, and the hole gains up to 0.24 eV by exchange with itself."]}, "run_times": ["HSE06 single point, with a search for lower states, in our DFT code, 2 runs (54 atoms): 26 to 66 s each on 8 vCPUs (AMD EPYC).", "HSE06 relaxation, with a search for lower states, in our DFT code, 4 runs (54 atoms): 26 to 259 s each on 8 vCPUs (AMD EPYC, Intel Xeon).", "HSE06 band edges of the host in our DFT code (2 atoms): 4 s on 16 vCPUs (AMD EPYC).", "DD-RSH-CAM single point, with a search for lower states, in our DFT code (54 atoms): 87 s on 8 vCPUs (AMD EPYC).", "DD-RSH-CAM relaxation, with a search for lower states, in our DFT code, 4 runs (54 atoms): 34 to 248 s each on 8 vCPUs (AMD EPYC, Intel Xeon).", "DD-RSH-CAM band edges of the host in our DFT code (2 atoms): 5 s on 16 vCPUs (AMD EPYC).", "HSE06 single point of a reference in our DFT code, 2 runs (1 to 2 atoms): 11 to 12 s each on 8 vCPUs (AMD EPYC).", "r²SCAN single point, with a search for lower states, in our DFT code, 2 runs (54 atoms): 15 to 60 s each on 8 vCPUs (AMD EPYC, Intel Xeon).", "r²SCAN single point of a reference in our DFT code, 2 runs (1 to 2 atoms): 3 s each on 8 vCPUs (AMD EPYC)."]}